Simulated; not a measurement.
{"formula": "K4Pd(PO4)2", "space_group": "C2/m", "property": "band gap", "method": {"name": "HSE06, without phonons or spin–orbit coupling, but for the values that name the coupling", "program": "dft", "known_error": "We have no test on such crystals, and in our tests on nine compounds of Pd, Pt or Ir without moments, none an oxide, fluoride or chloride, HSE06 missed the measured gap by 0.3 eV on average, either way."}, "notes": ["If this gap lies between the filled and the empty d levels of Pd, excitations within that shell can absorb light far below it.", "HSE06's band edges were sought on its k-mesh, at points where the ground state's bands lie at or near their edges, and where its own levels pointed to a narrower gap. So a place that symmetry doesn't fix is usually taken from those bands, and is only rough.", "Coordinates of k are in the reciprocal axes of the conventional cell."], "structure": {"cell": {"a": 9.103, "b": 7.795, "c": 7.144, "beta": 97.87}, "sites": [["K", "4g", 0, 0.2511, 0], ["K", "4i", 0.3342, 0, 0.355], ["Pd", "2c", 0, 0, 0.5], ["P", "4i", 0.2273, 0, 0.7815], ["O", "4i", 0.2156, 0, 0.9917], ["O", "4i", 0.3873, 0, 0.7432], ["O", "8j", 0.1367, 0.1544, 0.6781]], "relaxed_in": "r²SCAN", "starting_structure": "a calculated one from the Open Quantum Materials Database"}, "values": {"band_gap_eV": 4.05, "gap_type": "indirect", "valence_top_at": "zone-boundary point k = (0.5, 0.5, −0.5)", "conduction_bottom_at": "zone-boundary point k = (0, 0, 0.5)", "least_direct_gap_eV": 4.08, "least_direct_gap_at": "near k = (0.41, 0.22, 0.38)", "band_gap_with_spin_orbit_eV": 4.03}, "ground_state": {"method": "r²SCAN", "program": "dft", "energy_above_hull_meV_per_atom": 6, "band_gap_eV": 2.44, "magnetic_order": "none"}, "notes_on_the_results": {"notes": ["The gap with spin–orbit coupling is HSE06's, less the 0.02 eV that the coupling takes from the gap in r²SCAN on this structure.", "The remaining notes are on the crystal's structure and ground state.", "The crystal's relaxation began in space group P-1 with 15 atoms in the primitive cell, and ended within 0.03 Å of the higher symmetry of space group C2/m."]}, "run_times": {"this_property": ["HSE06 single point with band energies (15 atoms, 48 k-points, bands at 8 k-points): 42 s on 16 vCPUs (Intel Xeon).", "r²SCAN+SOC single point with band energies (15 atoms, 48 k-points, with a search for the band edges over many further k-points): 24 s on 16 vCPUs (Intel Xeon).", "Together these used 18 vCPU-minutes.", "Of these, the runs added for a study of the band edges with spin–orbit coupling (methods run: r²SCAN+SOC) used 6.4 vCPU-minutes.", "A calculation may also rest on runs that weren't added for it."]}}